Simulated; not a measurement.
{"step": "Si–Si + H₂O → Si–OH + H–Si", "site": "a vacancy of O", "place": "1.1 Å into the amorphous SiO₂ from interface 2, the N face, (000-1), of GaN under SiO₂", "stack": "SiO₂ on the polar faces of GaN", "series": ["the reactions of one O vacancy (at O246, a vacancy of O) in a stack of SiO₂ on the polar faces of GaN, by the reagent"], "model": "The clean cell has 266 atoms and is 11.5 × 11.5 Å in the plane. It repeats 12 Å of GaN and 13 Å of amorphous SiO₂, with no vacuum. In the plane the GaN has r²SCAN's lattice constant (a = 3.184 Å). The film is one small, fully bonded network of about 2.3 g/cm³, which stands in for the glass. Interface 1 has 12 Ga–O bonds to the film. Interface 2 has seven N–Si and four N–Ga bonds to the film, with four Ga atoms in the film beside it. Both faces' bonding was chosen by counting electrons, to fill every bond and to offset the crystal's polarisation. The cell has one threefold Ga atom and three threefold O atoms. The cell is one of 48 networks that were annealed by switching bonds under a model of springs, with six H atoms on chosen sorts of site. The learned potential PET-MAD relaxed the lowest, and r²SCAN chose among eight for a low energy, a clean gap, a small field in the channel and a usual density. The cell was aged until 47 anneals and pushes with PET-MAD proposed nothing that r²SCAN put 0.01 eV lower. r²SCAN then relaxed its atoms and its period. A real interface has many local structures, and this is only one.", "method": "Plane-wave PAW DFT in our DFT code, with waves that fade out about a cutoff of 510 eV and end at 561, the one k-point (¼, ¼, ¼) and 0.01 eV of Gaussian smearing. A model of springs sketched routes for this step, with its possible partners and the sides from which they meet. PET-MAD and another learned potential followed those, and proposed 6 routes. The meta-GGA r²SCAN took a single point at each one's top, and relaxed the ends of each, with all atoms free in a fixed lattice. It ran a climbing-image nudged elastic band of five inner images on 2 of them, and the one with about the lowest top is given, with a preference for the named bonds and for low ends. The screened hybrid HSE06 then relaxed that route's ends and band again. The values in the double range-separated hybrid HISS are single points on HSE06's structures. The values in r²SCAN+rVV10 and the GGA RPBE are single points on r²SCAN's structures. The periodic images of each stage's fitted dipole are removed by this study's own model of layered dielectrics. Every functional's start, top and end were solved with a search for lower electronic states. This is one step at one site of one model, and another mechanism can be lower. The energies have no vibrations, tunnelling or temperature.", "known_errors": "Against 10 measured activation energies of H₂'s reaction with dangling bonds and of the H's loss, with zero-point terms, HSE06 was 0.35 eV off on average (16% of their size). That missed our marks, but beat predicting no change between like cases. The others' mean misses were: HISS 0.36 eV (17%), r²SCAN 0.39 eV (18%). At the Si and Ge of a channel, its barriers counted from H₂ in the gas were on average 0.33 eV too low (21%), and its energies to free an H atom 0.48 eV too high (18%). Some of the measured barriers count from H₂ dissolved in the oxide, which could move that first error by 0.1 eV (6%) either way. Those are all in Si, SiGe, SiC or SiO₂, and no other material's, passivant's or step's energy was checked. In 162 cases drawn at random, a wider search from another seed found a top over 0.1 eV lower in r²SCAN for 11, by up to 1.05 eV (65% of its barrier). In 124 cases, VASP's r²SCAN barrier on the same structures differed by 0.01 eV on average (0.9%). A site alone was relaxed once from the clean stack's structure, with no search for lower forms. ", "notes": ["In HSE06 the step between the relaxed ends differs from its name, as Si179–O267 also forms.", "In r²SCAN the program warned that an end may lie above its minimum, which would make the barrier from it too low.", "In r²SCAN the path dips at least 0.12 eV under its end on that side of the top, so the barrier from that dip is higher.", "The two paths differ in whether Si179–O267 changes, so some of the functionals' spread may come from that."], "conventions": "The reaction energy is the end's less the start's. Each is this route's own local minimum, with the reactants or the products side by side, and their lowest form can lie well under it. Atoms keep their numbers in the clean stack, but for added ones and the site's own H, which follow those, and z runs across the layers. Each near atom is given in one periodic image, so a bond may cross the cell's edge. An IAO charge is an atom's charge in our DFT code's intrinsic atomic orbitals.", "bonds_in_HSE06": {"broken": ["Si206–Si209", "O267–H269"], "formed": ["Si179–O267", "Si206–H269", "Si209–O267"]}, "barrier_eV": {"HSE06": 2.12, "HISS": 2.28, "r²SCAN": 2.0, "r²SCAN+rVV10": 1.98, "RPBE": 2.11}, "reverse_barrier_eV": {"HSE06": 1.74, "HISS": 2.01, "r²SCAN": 1.57, "r²SCAN+rVV10": 1.56, "RPBE": 1.3}, "reaction_energy_eV": {"HSE06": 0.37, "HISS": 0.26, "r²SCAN": 0.43, "r²SCAN+rVV10": 0.42, "RPBE": 0.81}, "eV over the neutral site alone and H₂O in the gas": {"start": {"HSE06": -0.16, "HISS": -0.23, "r²SCAN": -0.36, "r²SCAN+rVV10": -0.57, "RPBE": 0.18}, "top": {"HSE06": 1.95, "HISS": 2.04, "r²SCAN": 1.64, "r²SCAN+rVV10": 1.42, "RPBE": 2.28}, "end": {"HSE06": 0.21, "HISS": 0.03, "r²SCAN": 0.06, "r²SCAN+rVV10": -0.15, "RPBE": 0.99}}, "agreement_of_the_functionals": {"spread_of_the_barrier": "0.30 eV, or 14% of HSE06's barrier", "all_give_the_reaction_energy_one_sign": true}, "paths": {"HSE06": {"distance_along_it_angstrom": [0.0, 1.46, 2.9, 4.51, 6.1, 7.09, 7.87], "uncorrected_energy_eV": [0.0, 0.07, 0.49, 2.12, 0.57, 0.49, 0.37], "lengths_angstrom": {"Si179–O267": [4.44, 3.96, 3.45, 3.14, 2.84, 2.21, 1.92], "Si206–Si209": [2.36, 2.35, 2.42, 2.88, 3.3, 3.31, 3.28], "Si206–H269": [3.67, 3.19, 2.76, 1.77, 1.43, 1.41, 1.41], "Si209–O267": [2.95, 2.62, 2.17, 1.81, 1.65, 1.68, 1.72], "O267–H269": [0.96, 0.96, 0.96, 1.21, 2.08, 1.96, 2.01]}}, "r²SCAN": {"distance_along_it_angstrom": [0.0, 2.01, 3.81, 5.19, 6.21, 7.25, 8.55], "uncorrected_energy_eV": [0.0, 0.38, 2.0, 0.48, 0.43, 0.3, 0.43], "lengths_angstrom": {"Si206–Si209": [2.36, 2.4, 2.85, 3.28, 3.31, 3.28, 3.3], "Si206–H269": [3.62, 2.84, 1.77, 1.44, 1.42, 1.41, 1.43], "Si209–O267": [2.92, 2.29, 1.83, 1.66, 1.66, 1.73, 1.65], "O267–H269": [0.96, 0.96, 1.23, 2.14, 2.03, 2.01, 2.06]}}}, "hydrogen's_vibrations_in_r²SCAN": {"moving_atoms_with_all_others_held": ["H269"], "harmonic_modes_per_cm": {"start": [386, 1140, 3674], "top": ["1111i", 1089, 1551], "end": [829, 954, 2563]}, "zero_point_energy_to_add_eV": {"barrier": {"H": -0.159, "D": -0.112}, "reverse_barrier": {"H": -0.106, "D": -0.075}, "reaction_energy": {"H": -0.053, "D": -0.037}}}, "rates": {"about": "Estimates as (kT/h) exp(−barrier/kT), with any zero-point term above, and with no entropy or tunnelling. They are for atoms that already lie as at that end, so the supply of a reactant isn't in them. A barrier under 0.15 eV has none, nor has a path with no top between its ends, or an end that is held or that lies over a dip. The isotope ratio is from the harmonic partition functions of the modes above. An error of 0.1 eV is a factor of 18 at 125 °C, and of 6 at 400 °C.", "forward at 125 °C": {"log10_per_second": {"HSE06": -11.9, "HISS": -13.9, "r²SCAN": -10.4, "r²SCAN+rVV10": -10.1, "RPBE": -11.8}, "spread_in_decades": 3.8, "rate_over_that_with_D_for_every_moving_H": 4.5}, "forward at 400 °C": {"log10_per_second": {"HSE06": -1.5, "HISS": -2.7, "r²SCAN": -0.6, "r²SCAN+rVV10": -0.5, "RPBE": -1.5}, "spread_in_decades": 2.2, "rate_over_that_with_D_for_every_moving_H": 2.6}, "reverse at 125 °C": {"log10_per_second": {"HSE06": -7.8, "HISS": -11.2}, "spread_in_decades": 3.4, "rate_over_that_with_D_for_every_moving_H": 2.7}, "reverse at 400 °C": {"log10_per_second": {"HSE06": 0.9, "HISS": -1.1}, "spread_in_decades": 2.0, "rate_over_that_with_D_for_every_moving_H": 1.9}}, "electrons_in_HSE06": {"gap of GaN, eV": 3.21, "start": {"iao_charges": {"O267": -0.78, "H268": 0.39, "H269": 0.4, "Si206": 1.26, "Si209": 1.3}, "localised orbitals over the valence edge of GaN": [{"eV": 0.43, "spin": "both", "filling": 1.0, "largest_shares": {"Si206": 0.2, "Si209": 0.17, "O170": 0.14, "O160": 0.08}}]}, "top": {"iao_charges": {"O267": -0.73, "H268": 0.42, "H269": 0.19, "Si206": 1.17, "Si209": 1.58}, "localised orbitals over the valence edge of GaN": [{"eV": 1.1, "spin": "both", "filling": 1.0, "largest_shares": {"H269": 0.21, "Si206": 0.18, "O267": 0.15, "O160": 0.1}}]}, "end": {"iao_charges": {"O267": -0.76, "H268": 0.43, "H269": -0.24, "Si206": 1.5, "Si209": 1.68}}}, "ends_in_HSE06": {"start": [{"atom": "O267", "bonds_angstrom": {"H269": 0.961, "H268": 0.962}, "bond_angles_degrees": [104.7]}, {"atom": "H268", "bonds_angstrom": {"O267": 0.962}}, {"atom": "H269", "bonds_angstrom": {"O267": 0.961}}, {"atom": "Si206", "bonds_angstrom": {"O160": 1.572, "O251": 1.666, "N11": 1.822, "Si209": 2.36}, "bond_angles_degrees": [101.2, 101.6, 102.6, 104.7, 116.8, 126.4]}, {"atom": "Si209", "bonds_angstrom": {"O162": 1.592, "O170": 1.601, "N5": 1.816, "Si206": 2.36}, "bond_angles_degrees": [96.7, 100.7, 105.1, 110.5, 112.1, 130.6]}], "end": [{"atom": "O267", "bonds_angstrom": {"H268": 0.965, "Si209": 1.72, "Si179": 1.917}, "bond_angles_degrees": [101.7, 116.5, 140.7]}, {"atom": "H268", "bonds_angstrom": {"O267": 0.965}}, {"atom": "H269", "bonds_angstrom": {"Si206": 1.41}}, {"atom": "Si206", "bonds_angstrom": {"H269": 1.41, "O160": 1.571, "O251": 1.639, "N11": 1.743}, "bond_angles_degrees": [93.5, 94.4, 111.7, 113.8, 114.0, 122.9]}, {"atom": "Si209", "bonds_angstrom": {"O170": 1.584, "O162": 1.59, "O267": 1.72, "N5": 1.806}, "bond_angles_degrees": [97.8, 104.3, 109.4, 111.0, 114.3, 118.8]}]}, "near_atoms_in_HSE06_angstrom": {"start": {"H269": [0.26, -0.36, -2.34], "O267": [0.73, -0.51, -1.52], "Si206": [1.19, 0.52, 1.1], "H268": [0.57, -1.43, -1.32], "Si209": [-0.45, -1.18, 1.1], "O160": [1.04, 1.96, 0.49], "O170": [0.47, -2.33, 0.5], "O249": [-1.3, 1.86, -0.58], "O251": [2.55, -0.34, 0.69], "Si179": [-2.25, 1.88, 0.75], "O162": [-1.92, -1.2, 0.47], "N5": [-0.69, -1.41, 2.88], "N11": [1.47, 0.8, 2.88], "O164": [-3.56, 0.99, 0.59], "N6": [-1.65, 1.64, 2.54], "Si183": [-1.6, 2.39, -2.11], "O210": [-2.15, 1.07, -2.87], "Ga169": [2.2, -2.79, 0.93], "Ga23": [1.08, -0.99, 3.56], "Ga161": [-3.65, -0.83, 0.92], "Ga21": [-2.06, -0.12, 3.42], "Ga24": [0.13, 2.14, 3.35], "Ga157": [1.12, 3.73, 0.78], "Si192": [4.08, 0.2, 0.92], "O215": [-0.39, -1.11, -4.14], "O255": [3.83, 1.78, 0.77], "N8": [2.32, -2.31, 2.89], "Ga18": [-1.16, -3.17, 3.55], "Si200": [-1.71, -2.08, -4.15], "O232": [2.15, -0.49, -4.37], "Ga27": [3.25, 1.35, 3.47], "Si184": [0.82, -0.99, -5.21]}, "top, those over 0.1 Å from the start": {"H269": [0.0, 0.0, 0.0], "O267": [-0.82, -0.58, -0.67], "Si206": [1.27, 0.58, 1.08], "H268": [-0.45, -1.13, -1.38], "Si209": [-0.7, -1.51, 0.88], "O160": [1.25, 2.03, 0.44], "O249": [-1.21, 2.11, -0.52], "O162": [-2.18, -2.1, 0.78], "N5": [-0.7, -1.41, 2.75], "O164": [-3.25, 0.69, 0.48], "Si183": [-1.56, 2.52, -2.07], "O210": [-2.16, 1.2, -2.77], "Ga161": [-3.66, -1.04, 0.92]}, "end, those over 0.1 Å from the start": {"H269": [0.6, -0.35, 1.29], "O267": [-1.13, 0.02, 0.33], "Si206": [1.58, 0.65, 1.24], "H268": [-0.52, 0.32, -0.35], "Si209": [-0.84, -1.54, 0.99], "O170": [0.42, -2.19, 0.28], "O249": [-1.28, 2.1, -0.69], "O251": [2.75, -0.34, 0.66], "Si179": [-2.13, 1.62, 0.68], "O162": [-2.28, -2.16, 0.71], "N5": [-0.73, -1.47, 2.79], "N11": [1.62, 0.85, 2.97], "O164": [-3.49, 0.75, 0.54], "N6": [-1.6, 1.54, 2.6], "Si183": [-1.66, 2.57, -2.18], "O210": [-2.21, 1.24, -2.92], "Ga169": [2.06, -2.8, 0.86], "Ga161": [-3.74, -1.04, 0.91], "Si192": [4.24, 0.24, 0.94], "Ga27": [3.37, 1.36, 3.56]}}, "other_routes_in_r²SCAN": ["Its top lies 0.00 eV over the given one's, and in it Si179–O267 also forms."], "run_times": ["r²SCAN relaxation in our DFT code (266 atoms): 59 s on 16 vCPUs (AMD EPYC).", "r²SCAN single point with a search for lower states in our DFT code, 2 runs (265 to 266 atoms): 203 to 399 s each on 16 vCPUs (AMD EPYC, Intel Xeon).", "sketches of the reaction's routes from a model of springs: 5 s on 2 vCPUs (AMD EPYC).", "searches for saddles and their ends with a learned potential, and not DFT (268 atoms): 108 s on one shared H100.", "r²SCAN single point in our DFT code, 6 runs (268 atoms): 71 to 100 s each on 16 vCPUs (AMD EPYC, AMD EPYC 9755, Intel Xeon).", "r²SCAN relaxation of a reaction's end in our DFT code, 14 runs (265 to 268 atoms): 81 to 424 s each on 16 vCPUs (AMD EPYC, Intel Xeon).", "search of the reaction's routes with the learned potential PET-MAD (268 atoms): 1,377 s on 16 vCPUs (AMD EPYC).", "r²SCAN elastic band in our DFT code, 2 runs (268 atoms): 12,226 to 19,407 s each on 16 vCPUs (Intel Xeon).", "r²SCAN relaxation of a reaction's end in our DFT code (268 atoms): 10 s on one H100.", "r²SCAN single point with a search for lower states in our DFT code, 3 runs (268 atoms): 13 s each on one H100.", "HSE06 relaxation in our DFT code (266 atoms): 371 s on 16 vCPUs (AMD EPYC).", "HSE06 single point with a search for lower states in our DFT code (266 atoms): 41 s on one H200.", "HSE06 relaxation of a reaction's end in our DFT code, 3 runs (265 to 268 atoms): 19 to 26 s each on one H100.", "HSE06 elastic band in our DFT code (268 atoms): 183 s on one H100.", "HSE06 single point with a search for lower states in our DFT code, 4 runs (265 to 268 atoms): 40 to 44 s each on one H100.", "HISS single point with a search for lower states in our DFT code, 4 runs (265 to 268 atoms): 54 to 58 s each on one H100.", "HISS single point with a search for lower states in our DFT code (266 atoms): 93 s on one H200.", "RPBE single point with a search for lower states in our DFT code, 3 runs (268 atoms): 11 to 12 s each on one H100.", "RPBE single point with a search for lower states in our DFT code, 2 runs (265 to 266 atoms): 106 to 166 s each on 16 vCPUs (AMD EPYC, AMD EPYC 9R45).", "r²SCAN+rVV10 single point with a search for lower states in our DFT code, 3 runs (268 atoms): 12 to 13 s each on one H100.", "r²SCAN+rVV10 single point with a search for lower states in our DFT code, 2 runs (265 to 266 atoms): 152 to 204 s each on 16 vCPUs (AMD EPYC).", "r²SCAN displacements of hydrogen in our DFT code, 3 runs (268 atoms): 292 to 690 s each on 16 vCPUs (AMD EPYC, Intel Xeon)."]}